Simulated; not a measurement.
{"series": "on α-cristobalite SiO₂(101) with 4.9 single silanols per nm²: H₂O replaces one NMe₂ of grafted Sn(NMe₂)₄ after another", "what_changes": "the number of ligands already replaced", "about": "These values are gathered from the members' own records, and the series may have further members that aren't given here. A pair of members is compared in the methods that have both. The methods disagree on it if two put it in opposite orders, each by more than any stated margin, and it's otherwise too close to tell if one is within that margin. Signs are counted likewise. A percentage is null where the mean size is within the margin. Agreement between methods doesn't show that they're right.", "quantities": [{"quantity": "the barrier from the lowest earlier minimum on the surface to the saddle, in eV", "methods_and_checks": ["Plane-wave PAW DFT on slabs in VASP 6.6.1, with no zero-point terms. A learned potential proposed the structures, r²SCAN+rVV10 converged them, and any other method is a single point on those. This sort of step missed our check against measurements. Against 4 measured apparent activation energies, of silanes with silica's OH and of water with Al–CH₃, with zero-point terms added, r²SCAN+rVV10 was off by 0.27 eV on average (31% of their mean size), and too low in 2. On the same structures the error was 0.26 eV (30%) in HSE06-D3(BJ), 0.28 eV (33%) in rev-vdW-DF2, 0.48 eV (56%) in RPBE. Of 5 differences over 0.3 eV between those cases, r²SCAN+rVV10 had the right sign in 3, and was off by 0.45 eV (55%) on average. One reference was measured in supercritical CO₂, and one is our slope through two measured rates. No barrier of a metal precursor, or on a nitride, was checked. As a rough test of energies, one molecule's ligand exchanges in r²SCAN+rVV10 released this share of a whole cycle's measured heat, which includes the film's condensation: 72% for Al₂O₃. These checks, and any counts of repeated searches, are from calculations in our DFT code, another code. On our DFT code's structures for 81 cases, VASP's barriers and energies differed from that code's by a mean 0.016 eV in r²SCAN+rVV10 (1.4% of their mean size), by 0.009 eV or less in HSE06-D3(BJ) and RPBE (under 1%), and by 0.031 eV in rev-vdW-DF2 (3%). In the 38 quickest of 64 cases that were repeated whole, r²SCAN+rVV10's values differed by a median 0.013 eV (1%). But three of those searches ended with another path or site, and had values up to fourfold, or 1.5 eV, apart. RPBE has no dispersion term, so can put a state that dispersion binds, as it does a large adsorbed molecule, far too high. The methods' agreement is therefore also counted without it. A value “on a cluster” is a hybrid's on the slab, corrected to the named method on a cluster that is cut from it, and so isn't independent of that hybrid's."], "members": [{"member": "1", "r²SCAN+rVV10": 0.26, "CCSD(T) on a cluster": 0.45, "HSE06-D3(BJ)": 0.44, "rev-vdW-DF2": 0.37, "RPBE": 0.65, "ωB97M-V on a cluster": 0.44}, {"member": "2", "r²SCAN+rVV10": 0.22, "CCSD(T) on a cluster": 0.36, "HSE06-D3(BJ)": 0.26, "rev-vdW-DF2": 0.18, "RPBE": 0.2, "ωB97M-V on a cluster": 0.37}], "agreement": {"margin": 0.03, "all methods but CCSD(T) on a cluster and RPBE and ωB97M-V on a cluster": {"on_each_member's_sign": {"agree": 2, "disagree": 0}, "on_each_pair's_order": {"agree": 1, "disagree": 0}}, "all methods": {"on_each_member's_sign": {"agree": 2, "disagree": 0}, "on_each_pair's_order": {"agree": 1, "disagree": 0}}, "HSE06-D3(BJ) against r²SCAN+rVV10": {"on_each_member's_sign": {"agree": 2, "disagree": 0}, "on_each_pair's_order": {"agree": 1, "disagree": 0}, "mean_difference": 0.11, "mean_absolute_difference_as_percent_of_the_mean_size": 45.8, "mean_absolute_difference_in_changes_between_members_as_percent_of_their_mean_size": 350.0}, "rev-vdW-DF2 against r²SCAN+rVV10": {"on_each_member's_sign": {"agree": 2, "disagree": 0}, "on_each_pair's_order": {"agree": 1, "disagree": 0}, "mean_difference": 0.035, "mean_absolute_difference_as_percent_of_the_mean_size": 31.2, "mean_absolute_difference_in_changes_between_members_as_percent_of_their_mean_size": 375.0}, "CCSD(T) on a cluster against r²SCAN+rVV10": {"on_each_member's_sign": {"agree": 2, "disagree": 0}, "on_each_pair's_order": {"agree": 1, "disagree": 0}, "mean_difference": 0.165, "mean_absolute_difference_as_percent_of_the_mean_size": 68.7, "mean_absolute_difference_in_changes_between_members_as_percent_of_their_mean_size": 125.0}, "RPBE against r²SCAN+rVV10": {"on_each_member's_sign": {"agree": 2, "disagree": 0}, "on_each_pair's_order": {"agree": 1, "disagree": 0}, "mean_difference": 0.185, "mean_absolute_difference_as_percent_of_the_mean_size": 85.4, "mean_absolute_difference_in_changes_between_members_as_percent_of_their_mean_size": 1025.0}, "ωB97M-V on a cluster against r²SCAN+rVV10": {"on_each_member's_sign": {"agree": 2, "disagree": 0}, "on_each_pair's_order": {"agree": 1, "disagree": 0}, "mean_difference": 0.165, "mean_absolute_difference_as_percent_of_the_mean_size": 68.7, "mean_absolute_difference_in_changes_between_members_as_percent_of_their_mean_size": 75.0}}}, {"quantity": "the largest rise on the whole way from the reactants to the products, any desorption included, in eV", "methods_and_checks": ["Plane-wave PAW DFT on slabs in VASP 6.6.1, with no zero-point terms. A learned potential proposed the structures, r²SCAN+rVV10 converged them, and any other method is a single point on those. This sort of step missed our check against measurements. Against 4 measured apparent activation energies, of silanes with silica's OH and of water with Al–CH₃, with zero-point terms added, r²SCAN+rVV10 was off by 0.27 eV on average (31% of their mean size), and too low in 2. On the same structures the error was 0.26 eV (30%) in HSE06-D3(BJ), 0.28 eV (33%) in rev-vdW-DF2, 0.48 eV (56%) in RPBE. Of 5 differences over 0.3 eV between those cases, r²SCAN+rVV10 had the right sign in 3, and was off by 0.45 eV (55%) on average. One reference was measured in supercritical CO₂, and one is our slope through two measured rates. No barrier of a metal precursor, or on a nitride, was checked. As a rough test of energies, one molecule's ligand exchanges in r²SCAN+rVV10 released this share of a whole cycle's measured heat, which includes the film's condensation: 72% for Al₂O₃. These checks, and any counts of repeated searches, are from calculations in our DFT code, another code. On our DFT code's structures for 81 cases, VASP's barriers and energies differed from that code's by a mean 0.016 eV in r²SCAN+rVV10 (1.4% of their mean size), by 0.009 eV or less in HSE06-D3(BJ) and RPBE (under 1%), and by 0.031 eV in rev-vdW-DF2 (3%). In the 38 quickest of 64 cases that were repeated whole, r²SCAN+rVV10's values differed by a median 0.013 eV (1%). But three of those searches ended with another path or site, and had values up to fourfold, or 1.5 eV, apart. RPBE has no dispersion term, so can put a state that dispersion binds, as it does a large adsorbed molecule, far too high. The methods' agreement is therefore also counted without it. A value “on a cluster” is a hybrid's on the slab, corrected to the named method on a cluster that is cut from it, and so isn't independent of that hybrid's."], "members": [{"member": "1", "r²SCAN+rVV10": 1.28, "CCSD(T) on a cluster": 1.21, "HSE06-D3(BJ)": 1.13, "rev-vdW-DF2": 1.12, "RPBE": 0.65, "ωB97M-V on a cluster": 1.21}, {"member": "2", "r²SCAN+rVV10": 1.36, "CCSD(T) on a cluster": 1.3, "HSE06-D3(BJ)": 1.21, "rev-vdW-DF2": 1.2, "RPBE": 0.48, "ωB97M-V on a cluster": 1.29}], "agreement": {"margin": 0.03, "all methods but CCSD(T) on a cluster and RPBE and ωB97M-V on a cluster": {"on_each_member's_sign": {"agree": 2, "disagree": 0}, "on_each_pair's_order": {"agree": 1, "disagree": 0}}, "all methods": {"on_each_member's_sign": {"agree": 2, "disagree": 0}, "on_each_pair's_order": {"agree": 0, "disagree": 1}}, "HSE06-D3(BJ) against r²SCAN+rVV10": {"on_each_member's_sign": {"agree": 2, "disagree": 0}, "on_each_pair's_order": {"agree": 1, "disagree": 0}, "mean_difference": -0.15, "mean_absolute_difference_as_percent_of_the_mean_size": 11.4, "mean_absolute_difference_in_changes_between_members_as_percent_of_their_mean_size": 0.0}, "rev-vdW-DF2 against r²SCAN+rVV10": {"on_each_member's_sign": {"agree": 2, "disagree": 0}, "on_each_pair's_order": {"agree": 1, "disagree": 0}, "mean_difference": -0.16, "mean_absolute_difference_as_percent_of_the_mean_size": 12.1, "mean_absolute_difference_in_changes_between_members_as_percent_of_their_mean_size": 0.0}, "CCSD(T) on a cluster against r²SCAN+rVV10": {"on_each_member's_sign": {"agree": 2, "disagree": 0}, "on_each_pair's_order": {"agree": 1, "disagree": 0}, "mean_difference": -0.065, "mean_absolute_difference_as_percent_of_the_mean_size": 4.9, "mean_absolute_difference_in_changes_between_members_as_percent_of_their_mean_size": 12.5}, "RPBE against r²SCAN+rVV10": {"on_each_member's_sign": {"agree": 2, "disagree": 0}, "on_each_pair's_order": {"agree": 0, "disagree": 1}, "mean_difference": -0.755, "mean_absolute_difference_as_percent_of_the_mean_size": 57.2, "mean_absolute_difference_in_changes_between_members_as_percent_of_their_mean_size": 312.5}, "ωB97M-V on a cluster against r²SCAN+rVV10": {"on_each_member's_sign": {"agree": 2, "disagree": 0}, "on_each_pair's_order": {"agree": 1, "disagree": 0}, "mean_difference": -0.07, "mean_absolute_difference_as_percent_of_the_mean_size": 5.3, "mean_absolute_difference_in_changes_between_members_as_percent_of_their_mean_size": 0.0}}}, {"quantity": "the saddle's energy from the gas, in eV", "methods_and_checks": ["Plane-wave PAW DFT on slabs in VASP 6.6.1, with no zero-point terms. A learned potential proposed the structures, r²SCAN+rVV10 converged them, and any other method is a single point on those. This sort of step missed our check against measurements. Against 4 measured apparent activation energies, of silanes with silica's OH and of water with Al–CH₃, with zero-point terms added, r²SCAN+rVV10 was off by 0.27 eV on average (31% of their mean size), and too low in 2. On the same structures the error was 0.26 eV (30%) in HSE06-D3(BJ), 0.28 eV (33%) in rev-vdW-DF2, 0.48 eV (56%) in RPBE. Of 5 differences over 0.3 eV between those cases, r²SCAN+rVV10 had the right sign in 3, and was off by 0.45 eV (55%) on average. One reference was measured in supercritical CO₂, and one is our slope through two measured rates. No barrier of a metal precursor, or on a nitride, was checked. As a rough test of energies, one molecule's ligand exchanges in r²SCAN+rVV10 released this share of a whole cycle's measured heat, which includes the film's condensation: 72% for Al₂O₃. These checks, and any counts of repeated searches, are from calculations in our DFT code, another code. On our DFT code's structures for 81 cases, VASP's barriers and energies differed from that code's by a mean 0.016 eV in r²SCAN+rVV10 (1.4% of their mean size), by 0.009 eV or less in HSE06-D3(BJ) and RPBE (under 1%), and by 0.031 eV in rev-vdW-DF2 (3%). In the 38 quickest of 64 cases that were repeated whole, r²SCAN+rVV10's values differed by a median 0.013 eV (1%). But three of those searches ended with another path or site, and had values up to fourfold, or 1.5 eV, apart. RPBE has no dispersion term, so can put a state that dispersion binds, as it does a large adsorbed molecule, far too high. The methods' agreement is therefore also counted without it. A value “on a cluster” is a hybrid's on the slab, corrected to the named method on a cluster that is cut from it, and so isn't independent of that hybrid's."], "members": [{"member": "1", "r²SCAN+rVV10": -0.56, "CCSD(T) on a cluster": -0.29, "HSE06-D3(BJ)": -0.35, "rev-vdW-DF2": -0.42, "RPBE": 0.21, "ωB97M-V on a cluster": -0.34}, {"member": "2", "r²SCAN+rVV10": -0.54, "CCSD(T) on a cluster": -0.27, "HSE06-D3(BJ)": -0.35, "rev-vdW-DF2": -0.47, "RPBE": 0.04, "ωB97M-V on a cluster": -0.3}], "agreement": {"margin": 0.03, "all methods but CCSD(T) on a cluster and RPBE and ωB97M-V on a cluster": {"on_each_member's_sign": {"agree": 2, "disagree": 0}, "on_each_pair's_order": {"agree": 0, "disagree": 0, "too_close_to_tell": 1}}, "all methods": {"on_each_member's_sign": {"agree": 0, "disagree": 2}, "on_each_pair's_order": {"agree": 0, "disagree": 1}}, "HSE06-D3(BJ) against r²SCAN+rVV10": {"on_each_member's_sign": {"agree": 2, "disagree": 0}, "on_each_pair's_order": {"agree": 0, "disagree": 0, "too_close_to_tell": 1}, "mean_difference": 0.2, "mean_absolute_difference_as_percent_of_the_mean_size": 36.4, "mean_absolute_difference_in_changes_between_members_as_percent_of_their_mean_size": null}, "rev-vdW-DF2 against r²SCAN+rVV10": {"on_each_member's_sign": {"agree": 2, "disagree": 0}, "on_each_pair's_order": {"agree": 0, "disagree": 0, "too_close_to_tell": 1}, "mean_difference": 0.105, "mean_absolute_difference_as_percent_of_the_mean_size": 19.1, "mean_absolute_difference_in_changes_between_members_as_percent_of_their_mean_size": null}, "CCSD(T) on a cluster against r²SCAN+rVV10": {"on_each_member's_sign": {"agree": 2, "disagree": 0}, "on_each_pair's_order": {"agree": 0, "disagree": 0, "too_close_to_tell": 1}, "mean_difference": 0.27, "mean_absolute_difference_as_percent_of_the_mean_size": 49.1, "mean_absolute_difference_in_changes_between_members_as_percent_of_their_mean_size": null}, "RPBE against r²SCAN+rVV10": {"on_each_member's_sign": {"agree": 0, "disagree": 2}, "on_each_pair's_order": {"agree": 0, "disagree": 0, "too_close_to_tell": 1}, "mean_difference": 0.675, "mean_absolute_difference_as_percent_of_the_mean_size": 122.7, "mean_absolute_difference_in_changes_between_members_as_percent_of_their_mean_size": null}, "ωB97M-V on a cluster against r²SCAN+rVV10": {"on_each_member's_sign": {"agree": 2, "disagree": 0}, "on_each_pair's_order": {"agree": 0, "disagree": 0, "too_close_to_tell": 1}, "mean_difference": 0.23, "mean_absolute_difference_as_percent_of_the_mean_size": 41.8, "mean_absolute_difference_in_changes_between_members_as_percent_of_their_mean_size": null}}}, {"quantity": "the adsorption energy, in eV", "methods_and_checks": ["Plane-wave PAW DFT on slabs in VASP 6.6.1, with no zero-point terms. A learned potential proposed the structures, r²SCAN+rVV10 converged them, and any other method is a single point on those. This sort of step missed our check against measurements. Against 4 measured apparent activation energies, of silanes with silica's OH and of water with Al–CH₃, with zero-point terms added, r²SCAN+rVV10 was off by 0.27 eV on average (31% of their mean size), and too low in 2. On the same structures the error was 0.26 eV (30%) in HSE06-D3(BJ), 0.28 eV (33%) in rev-vdW-DF2, 0.48 eV (56%) in RPBE. Of 5 differences over 0.3 eV between those cases, r²SCAN+rVV10 had the right sign in 3, and was off by 0.45 eV (55%) on average. One reference was measured in supercritical CO₂, and one is our slope through two measured rates. No barrier of a metal precursor, or on a nitride, was checked. As a rough test of energies, one molecule's ligand exchanges in r²SCAN+rVV10 released this share of a whole cycle's measured heat, which includes the film's condensation: 72% for Al₂O₃. These checks, and any counts of repeated searches, are from calculations in our DFT code, another code. On our DFT code's structures for 81 cases, VASP's barriers and energies differed from that code's by a mean 0.016 eV in r²SCAN+rVV10 (1.4% of their mean size), by 0.009 eV or less in HSE06-D3(BJ) and RPBE (under 1%), and by 0.031 eV in rev-vdW-DF2 (3%). In the 38 quickest of 64 cases that were repeated whole, r²SCAN+rVV10's values differed by a median 0.013 eV (1%). But three of those searches ended with another path or site, and had values up to fourfold, or 1.5 eV, apart. RPBE has no dispersion term, so can put a state that dispersion binds, as it does a large adsorbed molecule, far too high. The methods' agreement is therefore also counted without it. A value “on a cluster” is a hybrid's on the slab, corrected to the named method on a cluster that is cut from it, and so isn't independent of that hybrid's."], "members": [{"member": "1", "r²SCAN+rVV10": -0.83, "CCSD(T) on a cluster": -0.75, "HSE06-D3(BJ)": -0.79, "rev-vdW-DF2": -0.79, "RPBE": -0.44, "ωB97M-V on a cluster": -0.78}, {"member": "2", "r²SCAN+rVV10": -0.76, "CCSD(T) on a cluster": -0.63, "HSE06-D3(BJ)": -0.61, "rev-vdW-DF2": -0.65, "RPBE": -0.17, "ωB97M-V on a cluster": -0.67}], "agreement": {"margin": 0.03, "all methods but CCSD(T) on a cluster and RPBE and ωB97M-V on a cluster": {"on_each_member's_sign": {"agree": 2, "disagree": 0}, "on_each_pair's_order": {"agree": 1, "disagree": 0}}, "all methods": {"on_each_member's_sign": {"agree": 2, "disagree": 0}, "on_each_pair's_order": {"agree": 1, "disagree": 0}}, "HSE06-D3(BJ) against r²SCAN+rVV10": {"on_each_member's_sign": {"agree": 2, "disagree": 0}, "on_each_pair's_order": {"agree": 1, "disagree": 0}, "mean_difference": 0.095, "mean_absolute_difference_as_percent_of_the_mean_size": 11.9, "mean_absolute_difference_in_changes_between_members_as_percent_of_their_mean_size": 157.1}, "rev-vdW-DF2 against r²SCAN+rVV10": {"on_each_member's_sign": {"agree": 2, "disagree": 0}, "on_each_pair's_order": {"agree": 1, "disagree": 0}, "mean_difference": 0.075, "mean_absolute_difference_as_percent_of_the_mean_size": 9.4, "mean_absolute_difference_in_changes_between_members_as_percent_of_their_mean_size": 100.0}, "CCSD(T) on a cluster against r²SCAN+rVV10": {"on_each_member's_sign": {"agree": 2, "disagree": 0}, "on_each_pair's_order": {"agree": 1, "disagree": 0}, "mean_difference": 0.105, "mean_absolute_difference_as_percent_of_the_mean_size": 13.2, "mean_absolute_difference_in_changes_between_members_as_percent_of_their_mean_size": 71.4}, "RPBE against r²SCAN+rVV10": {"on_each_member's_sign": {"agree": 2, "disagree": 0}, "on_each_pair's_order": {"agree": 1, "disagree": 0}, "mean_difference": 0.49, "mean_absolute_difference_as_percent_of_the_mean_size": 61.6, "mean_absolute_difference_in_changes_between_members_as_percent_of_their_mean_size": 285.7}, "ωB97M-V on a cluster against r²SCAN+rVV10": {"on_each_member's_sign": {"agree": 2, "disagree": 0}, "on_each_pair's_order": {"agree": 1, "disagree": 0}, "mean_difference": 0.07, "mean_absolute_difference_as_percent_of_the_mean_size": 8.8, "mean_absolute_difference_in_changes_between_members_as_percent_of_their_mean_size": 57.1}}}, {"quantity": "the reaction energy, in eV", "methods_and_checks": ["Plane-wave PAW DFT on slabs in VASP 6.6.1, with no zero-point terms. A learned potential proposed the structures, r²SCAN+rVV10 converged them, and any other method is a single point on those. This sort of step missed our check against measurements. Against 4 measured apparent activation energies, of silanes with silica's OH and of water with Al–CH₃, with zero-point terms added, r²SCAN+rVV10 was off by 0.27 eV on average (31% of their mean size), and too low in 2. On the same structures the error was 0.26 eV (30%) in HSE06-D3(BJ), 0.28 eV (33%) in rev-vdW-DF2, 0.48 eV (56%) in RPBE. Of 5 differences over 0.3 eV between those cases, r²SCAN+rVV10 had the right sign in 3, and was off by 0.45 eV (55%) on average. One reference was measured in supercritical CO₂, and one is our slope through two measured rates. No barrier of a metal precursor, or on a nitride, was checked. As a rough test of energies, one molecule's ligand exchanges in r²SCAN+rVV10 released this share of a whole cycle's measured heat, which includes the film's condensation: 72% for Al₂O₃. These checks, and any counts of repeated searches, are from calculations in our DFT code, another code. On our DFT code's structures for 81 cases, VASP's barriers and energies differed from that code's by a mean 0.016 eV in r²SCAN+rVV10 (1.4% of their mean size), by 0.009 eV or less in HSE06-D3(BJ) and RPBE (under 1%), and by 0.031 eV in rev-vdW-DF2 (3%). In the 38 quickest of 64 cases that were repeated whole, r²SCAN+rVV10's values differed by a median 0.013 eV (1%). But three of those searches ended with another path or site, and had values up to fourfold, or 1.5 eV, apart. RPBE has no dispersion term, so can put a state that dispersion binds, as it does a large adsorbed molecule, far too high. The methods' agreement is therefore also counted without it. A value “on a cluster” is a hybrid's on the slab, corrected to the named method on a cluster that is cut from it, and so isn't independent of that hybrid's."], "members": [{"member": "1", "r²SCAN+rVV10": -0.19, "CCSD(T) on a cluster": -0.14, "HSE06-D3(BJ)": -0.17, "rev-vdW-DF2": -0.15, "RPBE": -0.61, "ωB97M-V on a cluster": -0.19}, {"member": "2", "r²SCAN+rVV10": -0.23, "HSE06-D3(BJ)": -0.08, "rev-vdW-DF2": -0.12, "RPBE": -0.24}], "agreement": {"margin": 0.03, "all methods but CCSD(T) on a cluster and RPBE and ωB97M-V on a cluster": {"on_each_member's_sign": {"agree": 2, "disagree": 0}, "on_each_pair's_order": {"agree": 0, "disagree": 1}}, "all methods": {"on_each_member's_sign": {"agree": 2, "disagree": 0}, "on_each_pair's_order": {"agree": 0, "disagree": 1}}, "HSE06-D3(BJ) against r²SCAN+rVV10": {"on_each_member's_sign": {"agree": 2, "disagree": 0}, "on_each_pair's_order": {"agree": 0, "disagree": 1}, "mean_difference": 0.085, "mean_absolute_difference_as_percent_of_the_mean_size": 40.5, "mean_absolute_difference_in_changes_between_members_as_percent_of_their_mean_size": 325.0}, "rev-vdW-DF2 against r²SCAN+rVV10": {"on_each_member's_sign": {"agree": 2, "disagree": 0}, "on_each_pair's_order": {"agree": 0, "disagree": 0, "too_close_to_tell": 1}, "mean_difference": 0.075, "mean_absolute_difference_as_percent_of_the_mean_size": 35.7, "mean_absolute_difference_in_changes_between_members_as_percent_of_their_mean_size": 175.0}, "RPBE against r²SCAN+rVV10": {"on_each_member's_sign": {"agree": 2, "disagree": 0}, "on_each_pair's_order": {"agree": 0, "disagree": 1}, "mean_difference": -0.215, "mean_absolute_difference_as_percent_of_the_mean_size": 102.4, "mean_absolute_difference_in_changes_between_members_as_percent_of_their_mean_size": 1025.0}}}]}